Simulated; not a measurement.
{"material": "amorphous SiO₂/largely crystalline HfO₂ with an oxide layer of 50% Ba and 50% Sc", "family": "dipole layers between amorphous silica and largely crystalline hafnia", "design": {"dopant": "Sc", "codopant": "Ba", "share": 50}, "added_cations_1e14_per_cm2": {"Ba": 3.63, "Sc": 3.63}, "method": "Learned potentials made this structure. NEP89 quenched the two films, and PET-MAD relaxed them, and then, with every mass set to 25 u, melted the middle of the stack at 5000 K, held it at 3200 K for 4.5 ps, cooled it to 1400 K in 9 ps and then to 100 K, and relaxed it. r²SCAN at 500 eV (PAW, Γ point, dipole correction) then relaxed it for up to 12 steps, towards 0.12 eV/Å. Atoms tagged 0 stayed where the potentials put them, and those tagged 2 moved as one body. The undoped stacks' and crystalline oxides' values were calculated beforehand in the DFT code, with the same PAW files. A threshold shift is the vacuum step of a blank, which is the same stack with a layer of HfO₂, less this stack's.", "check_against_measurements": "This method missed its check: for six elements, differences between mean shifts were 0.32 V off, where 0.25 was allowed and predicting no change gives 0.44. That supports a large change's direction, and not its size. The other quantities are unchecked. No measured shift was compared for Ba. Measured with Sc alone, in other stacks: −0.05 V for a whole film of its oxide, with fixed charge taken out (Adachi et al., ECS Transactions 11(4), 157, 2007).", "limits": "There is no silicon channel, gate metal or fixed charge, and the layer was put at the interface by hand. The potentials have no explicit long-range electrostatics. PET-MAD's energies favour large dipoles more than r²SCAN's do, so it probably exaggerates differences between layers. The slab's free faces can set its gap. The melt's height is fixed by an assumed volume for each oxide, which the added thickness mostly repeats.", "note": "This is one small glass. Its step scatters from glass to glass by 0.6 to 1.2 V, depending on the layer, so only the mean of many is a prediction. A state's shares are as the DFT code divides it among the atoms, and another division would give other shares.", "zero_of_the_shifts": "The blank only adds HfO₂ to HfO₂, which should shift nothing, yet its vacuum step lies 0.26 ± 0.05 V from that of the stack with no layer, for an unknown cause. So the zero of these shifts is unsure by about that much, and those from the blank were mostly more negative than the measured ones.", "threshold_shift_of_all_cells_V": {"mean": -0.88, "standard_error": 0.081, "cells": 128, "mean_from_the_stack_with_no_layer": -0.615}, "r2SCAN": {"vacuum_step_hafnia_less_silica_eV": 0.47, "slab_gap_eV": 3.439, "highest_filled_state_shares": {"O": 0.95, "Si": 0.0, "Hf": 0.05, "Sc": 0.0, "Ba": 0.0}, "lowest_empty_state_shares": {"O": 0.62, "Si": 0.36, "Hf": 0.0, "Sc": 0.0, "Ba": 0.02}, "threshold_shift_V": -2.088, "largest_force_left_eV_per_angstrom": 0.114, "dopants": {"Ba": {"effective_coordination_number": 5.17, "oxygen_bond_angstrom": 2.722, "share_of_its_oxygens_on_Si": 0.33, "share_of_its_oxygens_on_Hf": 0.67}, "Sc": {"effective_coordination_number": 5.68, "oxygen_bond_angstrom": 2.114, "share_of_its_oxygens_on_Si": 0.24, "share_of_its_oxygens_on_Hf": 0.81}}, "Si_O_Si_bridges": 45, "oxygens_on_one_Si": 6, "O_O_bonds": 0}, "structure_from_the_learned_potentials": {"cell_angstrom": [10.5, 10.5, 30.0], "elements": "O O O O O O Si Si O Si Si O Si Si O O O Si O O O O O Si O Si O O O O O O Si O O Si Si Si O Si O O O O Si O O O Si O O Si Si Si O Si O O O Si O Si O O O Si O O O Si O O O Hf O Hf O O Hf O O O O O Hf Hf O O O O O O Hf O Hf O O O O Hf O O O O O O Hf Hf Hf Hf O O Hf O O O Hf Hf O O O Hf O O O Hf Hf Hf O Hf O O O Hf Hf O O Hf O O O O O Hf O Sc Ba O O O Ba O O Sc Ba O O O O Ba Sc Sc", "tags": "010010110101110000001111100001100101110110010101000011100010001111111111211221122212122212112112111122211112121122222122212122222121121112112111111111111111111111", "positions_angstrom": [[6.141, 8.973, 7.733], [2.642, 4.204, 13.395], [9.391, 1.949, 9.493], [10.166, 5.298, 6.687], [0.74, 7.759, 10.366], [6.963, 2.756, 8.845], [8.359, 3.196, 9.585], [1.391, 9.571, 13.873], [1.742, 6.793, 5.915], [4.372, 8.7, 10.874], [8.683, 5.002, 7.293], [8.98, 0.429, 11.497], [8.971, 3.597, 12.579], [3.016, 0.503, 12.102], [5.403, 3.307, 6.887], [3.148, 7.397, 8.091], [1.824, 9.548, 8.416], [3.17, 6.574, 6.687], [3.683, 3.306, 8.865], [4.172, 9.455, 9.482], [5.65, 9.248, 11.696], [8.759, 2.244, 13.451], [9.135, 6.933, 11.938], [3.378, 3.31, 10.462], [4.436, 7.054, 10.792], [0.199, 6.823, 6.437], [8.494, 9.266, 7.009], [4.538, 7.1, 5.958], [6.724, 8.22, 5.437], [4.283, 0.634, 13.117], [8.798, 0.435, 16.168], [7.877, 6.436, 7.071], [0.592, 8.653, 9.003], [1.993, 4.053, 10.811], [10.077, 9.801, 9.486], [9.05, 0.422, 9.907], [0.228, 7.346, 11.858], [5.647, 10.208, 13.021], [7.638, 0.006, 9.247], [7.706, 6.257, 12.46], [5.812, 9.376, 14.347], [3.407, 5.007, 6.938], [8.854, 4.558, 8.866], [1.209, 6.124, 12.325], [5.357, 8.448, 6.376], [8.189, 3.403, 11.166], [4.016, 9.436, 6.718], [3.252, 1.763, 11.064], [8.147, 7.855, 6.227], [7.968, 3.675, 6.607], [6.979, 1.038, 6.9], [7.304, 10.127, 7.72], [9.279, 9.706, 15.215], [5.317, 5.665, 10.404], [6.698, 0.925, 12.778], [4.506, 4.257, 7.854], [0.11, 7.644, 7.839], [5.345, 5.358, 8.767], [6.824, 7.015, 13.542], [3.329, 9.028, 8.166], [9.567, 7.525, 5.459], [6.842, 2.643, 7.235], [0.044, 3.824, 12.5], [8.604, 10.021, 13.785], [3.089, 9.408, 11.629], [8.309, 0.8, 12.884], [4.596, 4.314, 11.076], [2.728, 8.976, 14.536], [6.757, 5.898, 11.121], [1.512, 4.5, 12.324], [0.561, 8.506, 12.948], [1.654, 0.455, 12.979], [10.304, 3.615, 24.561], [2.95, 9.052, 19.065], [9.87, 6.954, 18.877], [10.302, 10.305, 23.035], [5.052, 9.187, 22.748], [6.695, 5.291, 20.985], [4.86, 6.248, 17.492], [5.052, 6.465, 22.549], [5.053, 3.936, 22.739], [6.8, 3.616, 24.558], [0.704, 9.6, 18.193], [8.552, 9.19, 22.742], [5.171, 4.049, 20.355], [6.802, 5.054, 23.029], [10.304, 6.421, 24.5], [10.3, 1.172, 24.512], [6.54, 2.581, 20.647], [1.551, 9.186, 22.744], [10.332, 5.288, 20.821], [3.387, 5.129, 20.88], [1.551, 7.713, 24.132], [2.907, 0.038, 20.655], [6.831, 1.0, 16.864], [8.553, 3.94, 22.746], [6.203, 0.97, 18.688], [5.07, 1.119, 15.898], [10.068, 2.524, 20.592], [6.742, 9.061, 19.074], [5.06, 1.214, 22.551], [8.552, 6.468, 22.546], [3.299, 8.861, 24.563], [6.892, 10.445, 20.918], [1.466, 8.066, 20.236], [3.778, 2.495, 20.035], [7.667, 4.381, 17.22], [1.552, 2.466, 24.137], [8.396, 6.218, 20.365], [5.051, 7.714, 24.135], [1.41, 4.824, 18.674], [8.898, 8.224, 15.668], [10.304, 5.052, 23.029], [3.303, 6.419, 24.504], [1.556, 6.463, 22.546], [10.3, 8.863, 24.559], [3.302, 10.3, 23.034], [10.095, 8.809, 19.651], [6.801, 6.422, 24.503], [6.802, 8.864, 24.561], [8.553, 1.22, 22.551], [1.377, 1.424, 20.496], [1.554, 3.933, 22.742], [8.196, 8.192, 20.313], [3.303, 3.613, 24.56], [3.303, 5.051, 23.03], [8.551, 7.718, 24.131], [5.054, 2.468, 24.133], [3.305, 1.171, 24.504], [8.157, 1.482, 20.292], [1.548, 1.213, 22.554], [4.848, 9.323, 19.642], [6.836, 5.926, 16.33], [6.802, 10.306, 23.036], [10.18, 3.805, 18.946], [0.017, 10.47, 20.884], [6.998, 2.902, 16.118], [8.552, 2.467, 24.138], [3.244, 10.118, 17.455], [8.724, 2.225, 18.338], [6.806, 1.173, 24.512], [5.47, 4.427, 18.426], [9.643, 4.427, 16.946], [1.748, 6.076, 20.213], [6.594, 9.426, 16.98], [5.014, 0.86, 20.393], [3.365, 2.785, 17.466], [3.211, 7.041, 18.564], [8.146, 4.839, 13.207], [4.009, 5.017, 16.11], [5.256, 3.164, 14.231], [8.31, 4.628, 19.134], [1.011, 2.012, 18.524], [10.071, 0.734, 17.729], [3.774, 6.583, 13.962], [0.39, 9.947, 15.106], [6.361, 7.155, 18.682], [8.7, 10.259, 18.914], [4.797, 7.69, 16.064], [0.454, 6.627, 16.701], [4.29, 9.68, 15.873], [6.853, 7.801, 15.492]]}, "structure_after_r2SCAN": {"cell_angstrom": [10.5, 10.5, 30.0], "elements": "O O O O O O Si Si O Si Si O Si Si O O O Si O O O O O Si O Si O O O O O O Si O O Si Si Si O Si O O O O Si O O O Si O O Si Si Si O Si O O O Si O Si O O O Si O O O Si O O O Hf O Hf O O Hf O O O O O Hf Hf O O O O O O Hf O Hf O O O O Hf O O O O O O Hf Hf Hf Hf O O Hf O O O Hf Hf O O O Hf O O O Hf Hf Hf O Hf O O O Hf Hf O O Hf O O O O O Hf O Sc Ba O O O Ba O O Sc Ba O O O O Ba Sc Sc", "tags": "010010110101110000001111100001100101110110010101000011100010001111111111211221122212122212112112111122211112121122222122212122222121121112112111111111111111111111", "positions_angstrom": [[6.141, 8.973, 7.733], [2.544, 4.201, 13.302], [9.391, 1.949, 9.493], [10.166, 5.298, 6.687], [0.719, 7.761, 10.363], [6.963, 2.756, 8.845], [8.351, 3.195, 9.592], [1.257, 9.654, 13.89], [1.742, 6.793, 5.915], [4.306, 8.735, 10.902], [8.683, 5.002, 7.293], [8.928, 0.453, 11.506], [8.901, 3.628, 12.556], [2.914, 0.559, 12.098], [5.403, 3.307, 6.887], [3.148, 7.397, 8.091], [1.824, 9.548, 8.416], [3.17, 6.574, 6.687], [3.683, 3.306, 8.865], [4.172, 9.455, 9.482], [5.557, 9.277, 11.753], [8.697, 2.284, 13.442], [9.047, 7.05, 11.899], [3.317, 3.365, 10.453], [4.377, 7.088, 10.779], [0.199, 6.823, 6.437], [8.494, 9.266, 7.009], [4.538, 7.1, 5.958], [6.724, 8.22, 5.437], [4.19, 0.705, 13.093], [8.55, 0.505, 16.168], [7.877, 6.436, 7.071], [0.592, 8.653, 9.003], [1.935, 4.152, 10.722], [10.077, 9.801, 9.486], [9.047, 0.423, 9.925], [0.148, 7.399, 11.856], [5.554, 10.274, 13.054], [7.638, 0.006, 9.247], [7.648, 6.338, 12.466], [5.691, 9.483, 14.403], [3.407, 5.007, 6.938], [8.854, 4.558, 8.866], [1.073, 6.143, 12.334], [5.357, 8.448, 6.376], [8.104, 3.409, 11.153], [4.016, 9.436, 6.718], [3.133, 1.828, 11.059], [8.147, 7.855, 6.227], [7.968, 3.675, 6.607], [6.979, 1.038, 6.9], [7.304, 10.127, 7.72], [9.1, 9.778, 15.247], [5.27, 5.702, 10.412], [6.614, 0.973, 12.754], [4.506, 4.257, 7.854], [0.11, 7.644, 7.839], [5.345, 5.358, 8.767], [6.763, 7.072, 13.556], [3.329, 9.028, 8.166], [9.567, 7.525, 5.459], [6.842, 2.643, 7.235], [-0.026, 3.806, 12.38], [8.486, 10.052, 13.78], [3.002, 9.474, 11.591], [8.222, 0.84, 12.883], [4.533, 4.362, 11.066], [2.603, 9.098, 14.547], [6.705, 5.952, 11.123], [1.416, 4.531, 12.243], [0.501, 8.559, 12.931], [1.548, 0.521, 12.97], [9.741, 3.681, 24.631], [2.514, 9.145, 19.029], [9.582, 6.957, 19.074], [9.739, 10.372, 23.106], [4.489, 9.254, 22.819], [6.156, 5.372, 21.034], [4.473, 6.347, 17.495], [4.489, 6.532, 22.62], [4.49, 4.002, 22.81], [6.237, 3.682, 24.629], [0.293, 9.669, 18.242], [7.989, 9.257, 22.813], [4.588, 4.164, 20.426], [6.239, 5.12, 23.1], [9.742, 6.488, 24.571], [9.737, 1.238, 24.583], [5.98, 2.683, 20.733], [0.988, 9.252, 22.814], [9.766, 5.279, 20.936], [2.805, 5.233, 20.953], [0.988, 7.78, 24.203], [2.418, 0.121, 20.702], [6.576, 1.121, 16.985], [7.99, 4.007, 22.817], [5.827, 1.069, 18.78], [4.809, 1.217, 15.98], [9.511, 2.535, 20.611], [6.311, 9.164, 19.131], [4.497, 1.281, 22.622], [7.989, 6.534, 22.617], [2.736, 8.928, 24.633], [6.379, 10.511, 20.979], [1.086, 8.149, 20.267], [3.269, 2.568, 20.072], [7.357, 4.447, 17.216], [0.989, 2.533, 24.208], [7.842, 6.287, 20.427], [4.488, 7.781, 24.206], [0.961, 4.889, 18.83], [8.695, 8.32, 15.755], [9.741, 5.118, 23.1], [2.74, 6.485, 24.575], [0.994, 6.529, 22.617], [9.737, 8.929, 24.63], [2.739, 10.366, 23.105], [9.673, 8.883, 19.706], [6.238, 6.488, 24.574], [6.24, 8.93, 24.632], [7.99, 1.286, 22.622], [0.882, 1.47, 20.59], [0.991, 4.0, 22.813], [7.778, 8.271, 20.346], [2.74, 3.679, 24.63], [2.74, 5.118, 23.1], [7.988, 7.784, 24.202], [4.491, 2.534, 24.204], [2.742, 1.237, 24.574], [7.572, 1.59, 20.34], [0.985, 1.28, 22.625], [4.392, 9.417, 19.648], [6.541, 5.994, 16.344], [6.239, 10.372, 23.107], [9.732, 3.885, 19.035], [-0.456, 10.493, 20.95], [6.7, 2.983, 16.101], [7.99, 2.534, 24.208], [2.877, 10.252, 17.447], [8.195, 2.294, 18.31], [6.244, 1.239, 24.582], [4.878, 4.54, 18.506], [9.318, 4.508, 17.027], [1.086, 6.161, 20.401], [6.229, 9.55, 17.042], [4.5, 0.941, 20.46], [2.928, 2.832, 17.505], [2.812, 7.252, 18.317], [8.158, 4.922, 13.167], [3.612, 5.146, 16.086], [4.944, 3.196, 14.296], [7.839, 4.709, 19.161], [0.546, 2.107, 18.611], [9.653, 0.821, 17.833], [3.553, 6.663, 13.988], [0.213, 10.012, 15.091], [5.983, 7.24, 18.716], [8.255, 10.334, 18.938], [4.597, 7.76, 16.028], [0.253, 6.685, 16.853], [4.117, 9.778, 15.99], [6.634, 7.87, 15.53]]}, "run_times": ["melt and quench of 2 cells with the learned potential PET-MAD, 64 runs (162 atoms): 1,989 to 7,762 s each on 4 vCPUs (AMD EPYC, Intel Xeon).", "r²SCAN relaxation, 128 runs (162 atoms): 109 to 644 s each on 16 vCPUs (AMD EPYC, Intel Xeon).", "HSE06 single point, 4 runs (162 atoms): 524 to 730 s each on 16 vCPUs (AMD EPYC)."]}